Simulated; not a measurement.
{"material": "Pm-3m FeNi₃(100) on P-6m2 MoP(10-10)", "family": "joints between two conductors", "design": {"substrate": "MoP", "film": "FeNi3", "fit": 1}, "method": "One abrupt interface between two stoichiometric slabs in vacuum, at 0 K, with the film strained to the substrate. Indices are on the axes of each space group's standard setting. Each crystal was relaxed beforehand in r²SCAN+rVV10 in VASP. The learned potential PET-MAD ranked its faces and endings, and with D3 chose the arrangement, and but for magnetic metals and some other magnets set the film's thinning and inner displacements and each slab's far face, which DFT holds as they are. r²SCAN+rVV10 in our DFT code (PAW, 480 eV, dipole correction) relaxed up to 6 Å on each side of the interface, and the same atoms of each slab alone, for up to three pairs of endings. The values are those of the pair with the highest work of separation less the cost of its two cuts, which is the potential's less what the bare slabs gain in DFT.", "check_against_measurements": {"summary": "The works were compared with published values for 30 pairs. The 6 pairs of solid elements, whose values rest on estimated surface energies, were 0.27 J/m² off (root mean square), but the 24 of a metal on a carbide, nitride or boride, mostly measured as liquid drops and then raised by 28% (the median by which the solid metals' calculated surface energies exceed their liquids' measured surface tensions), were 1.3 J/m² too high on average, and their differences hardly beat predicting none (1.15 against 1.26 J/m²). The work functions of 41 faces, nearly all of elements, were 0.31 eV off, and 0.11 eV too low on average. Works between other compounds, and the distance, are unchecked. About a fifth of the library was added after this comparison: most of its magnets, ordered alloys and semimetals, every crystal of over 24 atoms, and those with Pr, Nd or a noble gas.", "properties": {"work of separation": {"bar": "missed, with an error in a change of 1.18 J/m², against a bar of 0.45 and 1.44 for predicting no change", "least_change_taken_as_resolved": "1.45 J/m²"}, "contact potential": {"bar": "missed, with an error in a change of 0.41 eV, against a bar of 0.30 and 0.82 for predicting no change", "least_change_taken_as_resolved": "0.45 eV"}}}, "warnings": ["Nothing tests how far the two crystals would react in time, or whether this interface could be grown. Other faces, endings or oxygen contents can give very different values."], "substrate": {"formula": "MoP", "space_group": "P-6m2", "lattice_lengths_A": [3.229, 3.229, 3.18], "face": "(10-10)", "cells_in_the_ending": 1, "outer_planes_before_relaxing": "P, Mo at 0.9 Å, P at 2.8 Å", "on_the_relaxed_bare_face": "each element's outermost atom lies at a depth of 0.0 Å for P and 1.0 Å for Mo", "bare_work_function_eV": 5.41}, "film": {"formula": "FeNi3", "space_group": "Pm-3m", "lattice_lengths_A": [3.505, 3.505, 3.505], "face": "(100)", "cells_in_the_ending": 1, "outer_planes_before_relaxing": "Ni₂, FeNi at 1.8 Å", "on_the_relaxed_bare_face": "each element's outermost atom lies at a depth of 0.0 Å for Ni and 1.6 Å for Fe", "note": "The lattice lengths are the unstrained crystal's, and the bare levels the strained film's.", "bare_work_function_eV": 4.73}, "fit": "4 cells of FeNi₃(100) on 5 of MoP(10-10), with [001] along [1-21-6], in 51.3 Å² and 114 atoms; the film is strained by +3.0% and +1.5% in the plane and −2.5% along its normal", "values": {"work_of_separation_J_per_m2": 4.27, "shortest_distance_across_A": 2.1, "contact_potential_eV": -0.68}, "standard_errors": {}, "definitions": {"work_of_separation_J_per_m2": "The energy to part the interface into two relaxed slabs, with the film still strained.", "shortest_distance_across_A": "The shortest distance between an atom of the substrate and one of the film.", "contact_potential_eV": "The film's work function less the substrate's, on the bare faces that join."}, "search": ["the learned potential PET-MAD, with D3's dispersion, relaxed 32 placings of 2 pairs of endings, and has a work of separation of 4.27 J/m² for this one", "MoP ends, before relaxing and in one cell of its face, in P, Mo at 0.9 Å, P at 2.8 Å", "FeNi₃ ends, before relaxing and in one cell of its face, in Ni₂, FeNi at 1.8 Å", "the potential has no spin, and was given Cr in place of Fe", "in the search, ferromagnetic FeNi₃ kept its bulk's structure throughout"], "other_endings": ["in the same DFT with FeNi₃ ending in FeNi, Ni₂ at 1.8 Å, which ranks 0.50 J/m² behind: contact potential −0.64 eV and work of separation 3.82 J/m², with a bare work function of 4.77 eV for FeNi₃ and Ni–P nearest across (its joined cell's furthest atom, of Fe, moved 0.20 Å)"], "bonding": "shortest distance across 2.10 Å (Ni–P, the film's atom first); contacts within 1.17 times their covalent radii and 0.7 Å of both atoms' shortest: Ni–P 23.4 per nm² at 2.10–2.33 Å, Ni–Mo 7.8 per nm² at 2.79 Å", "structure": {"cell_A": [[-6.36, 3.229, 0.0], [-3.18, -6.458, 0.0], [0.0, 0.0, 40.32]], "symbols": "Mo P Mo P Mo P Mo P Mo P Mo P Mo P Mo P Mo P Mo P Mo P Mo P Mo P Mo P Mo P Mo P Mo P Mo P Mo P Mo P Mo P Mo P Mo P Mo P Mo P Fe Ni Ni Ni Fe Ni Ni Ni Fe Ni Ni Ni Fe Ni Ni Ni Fe Ni Ni Ni Fe Ni Ni Ni Fe Ni Ni Ni Fe Ni Ni Ni Fe Ni Ni Ni Fe Ni Ni Ni Fe Ni Ni Ni Fe Ni Ni Ni Fe Ni Ni Ni Fe Ni Ni Ni Fe Ni Ni Ni Fe Ni Ni Ni", "substrate_atoms": 50, "positions_from_the_learned_potential_A": [[-6.36, -0.0, 7.33], [-4.77, -1.62, 8.03], [-6.36, -1.62, 9.94], [-4.77, -3.23, 10.86], [-6.36, -0.0, 12.73], [-4.77, -1.61, 13.66], [-6.35, -1.61, 15.51], [-4.77, -3.23, 16.43], [-6.37, -3.23, 18.25], [-4.86, -1.64, 19.17], [-0.0, -0.0, 7.33], [-4.77, 1.61, 8.03], [-6.36, 1.61, 9.94], [-4.77, 0.0, 10.86], [-6.36, 3.23, 12.73], [-4.77, 1.61, 13.66], [-6.36, 1.61, 15.52], [-4.75, 0.0, 16.44], [-6.37, -0.01, 18.25], [-4.8, 1.68, 19.16], [-3.18, -0.0, 7.33], [-1.59, -1.62, 8.03], [-3.18, -1.62, 9.94], [-1.59, -3.23, 10.86], [-3.18, -0.0, 12.73], [-1.59, -1.61, 13.66], [-3.18, -1.61, 15.51], [-7.95, -0.01, 16.42], [-3.17, -3.23, 18.25], [-1.56, -1.69, 19.18], [-6.36, -3.23, 7.33], [-4.77, -4.85, 8.03], [-3.18, 1.61, 9.94], [-1.59, 0.0, 10.86], [-6.36, -3.23, 12.73], [-4.77, -4.84, 13.66], [-3.18, 1.61, 15.51], [-1.61, -0.01, 16.44], [-3.18, -0.0, 18.31], [-4.68, -4.83, 19.18], [-3.18, -3.23, 7.33], [-7.95, -1.62, 8.03], [-3.18, -4.84, 9.94], [-7.95, -3.23, 10.86], [-3.18, -3.23, 12.73], [-7.95, -1.61, 13.66], [-3.18, -4.85, 15.51], [-7.95, -3.22, 16.42], [-9.53, -3.22, 18.25], [-7.95, -1.61, 19.45], [-6.37, 1.64, 32.99], [-3.98, -5.63, 32.99], [-1.6, -0.79, 31.28], [-8.75, -3.21, 31.28], [-6.37, 1.64, 29.57], [-3.98, -5.63, 29.57], [-1.6, -0.79, 27.86], [-8.75, -3.21, 27.86], [-6.37, 1.64, 26.15], [-3.98, -5.63, 26.15], [-1.6, -0.79, 24.44], [-8.75, -3.21, 24.44], [-6.37, 1.64, 22.74], [-3.98, -5.63, 22.74], [-1.6, -0.79, 21.03], [-8.75, -3.21, 21.03], [-3.19, 0.02, 32.99], [-7.16, -4.01, 32.99], [-4.78, 0.83, 31.28], [-5.57, -4.82, 31.28], [-3.19, 0.02, 29.57], [-7.16, -4.01, 29.57], [-4.78, 0.83, 27.86], [-5.57, -4.82, 27.86], [-3.19, 0.02, 26.15], [-7.16, -4.01, 26.15], [-4.78, 0.83, 24.44], [-5.57, -4.82, 24.44], [-3.19, 0.02, 22.74], [-7.16, -4.01, 22.74], [-4.78, 0.83, 21.03], [-5.57, -4.82, 21.03], [-7.96, -1.59, 32.99], [-2.39, -2.4, 32.99], [-3.19, -4.01, 31.28], [-7.16, 0.02, 31.28], [-7.96, -1.59, 29.57], [-2.39, -2.4, 29.57], [-3.19, -4.01, 27.86], [-7.16, 0.02, 27.86], [-7.96, -1.59, 26.15], [-2.39, -2.4, 26.15], [-3.19, -4.01, 24.44], [-7.16, 0.02, 24.44], [-7.96, -1.59, 22.74], [-2.39, -2.4, 22.74], [-3.19, -4.01, 21.03], [-7.16, 0.02, 21.03], [-4.78, -3.21, 32.99], [-5.57, -0.79, 32.99], [-6.37, -2.4, 31.28], [-3.98, -1.59, 31.28], [-4.78, -3.21, 29.57], [-5.57, -0.79, 29.57], [-6.37, -2.4, 27.86], [-3.98, -1.59, 27.86], [-4.78, -3.21, 26.15], [-5.57, -0.79, 26.15], [-6.37, -2.4, 24.44], [-3.98, -1.59, 24.44], [-4.78, -3.21, 22.74], [-5.57, -0.79, 22.74], [-6.37, -2.4, 21.03], [-3.98, -1.59, 21.03]], "relaxed_positions_A": [[-6.36, -0.0, 7.33], [-4.77, -1.62, 8.03], [-6.36, -1.62, 9.94], [-4.77, -3.23, 10.86], [-6.36, 0.0, 12.73], [-4.77, -1.61, 13.66], [-6.36, -1.61, 15.52], [-4.77, -3.23, 16.45], [-6.37, -3.22, 18.28], [-4.83, -1.63, 19.23], [-0.0, -0.0, 7.33], [-4.77, 1.61, 8.03], [-6.36, 1.61, 9.94], [-4.77, 0.0, 10.86], [-6.36, 3.23, 12.73], [-4.77, 1.61, 13.66], [-6.36, 1.62, 15.53], [-4.75, 0.01, 16.46], [-6.37, -0.0, 18.26], [-4.8, 1.67, 19.25], [-3.18, -0.0, 7.33], [-1.59, -1.62, 8.03], [-3.18, -1.62, 9.94], [-1.59, -3.23, 10.86], [-3.18, 0.0, 12.73], [-1.59, -1.61, 13.66], [-3.18, -1.62, 15.52], [-7.95, -0.01, 16.44], [-3.17, -3.24, 18.28], [-1.57, -1.66, 19.25], [-6.36, -3.23, 7.33], [-4.77, -4.85, 8.03], [-3.18, 1.61, 9.94], [-1.59, 0.0, 10.86], [-6.36, -3.23, 12.73], [-4.77, -4.84, 13.66], [-3.18, 1.62, 15.52], [-1.62, -0.01, 16.46], [-3.18, 0.0, 18.33], [-4.7, -4.83, 19.24], [-3.18, -3.23, 7.33], [-7.95, -1.62, 8.03], [-3.18, -4.84, 9.94], [-7.95, -3.23, 10.86], [-3.18, -3.23, 12.73], [-7.95, -1.61, 13.66], [-3.18, -4.85, 15.52], [-7.95, -3.22, 16.44], [-9.53, -3.22, 18.26], [-7.95, -1.61, 19.45], [-6.37, 1.63, 32.99], [-3.98, -5.63, 32.99], [-1.6, -0.79, 31.28], [-8.75, -3.21, 31.28], [-6.37, 1.63, 29.57], [-3.98, -5.63, 29.57], [-1.6, -0.79, 27.86], [-8.75, -3.21, 27.86], [-6.37, 1.63, 26.15], [-3.98, -5.63, 26.15], [-1.59, -0.79, 24.45], [-8.76, -3.2, 24.45], [-6.37, 1.64, 22.7], [-3.96, -5.59, 22.75], [-1.55, -0.62, 21.07], [-8.62, -3.29, 20.9], [-3.19, 0.02, 32.99], [-7.16, -4.02, 32.99], [-4.78, 0.83, 31.28], [-5.57, -4.82, 31.28], [-3.19, 0.02, 29.57], [-7.16, -4.02, 29.57], [-4.78, 0.83, 27.86], [-5.57, -4.82, 27.86], [-3.19, 0.02, 26.15], [-7.16, -4.02, 26.15], [-4.78, 0.83, 24.45], [-5.57, -4.82, 24.45], [-3.18, 0.02, 22.77], [-7.2, -3.99, 22.75], [-4.82, 0.67, 21.09], [-5.74, -4.78, 21.06], [-7.96, -1.6, 32.99], [-2.39, -2.4, 32.99], [-3.19, -4.02, 31.28], [-7.16, 0.02, 31.28], [-7.96, -1.6, 29.57], [-2.39, -2.4, 29.57], [-3.19, -4.02, 27.86], [-7.16, 0.02, 27.86], [-7.96, -1.6, 26.15], [-2.39, -2.4, 26.15], [-3.18, -4.01, 24.45], [-7.15, 0.01, 24.45], [-7.96, -1.6, 22.7], [-2.35, -2.43, 22.75], [-3.26, -4.14, 20.91], [-7.29, 0.09, 20.9], [-4.78, -3.21, 32.99], [-5.57, -0.79, 32.99], [-6.37, -2.4, 31.28], [-3.98, -1.6, 31.28], [-4.78, -3.21, 29.57], [-5.57, -0.79, 29.57], [-6.37, -2.4, 27.86], [-3.98, -1.6, 27.86], [-4.78, -3.21, 26.15], [-5.57, -0.79, 26.15], [-6.37, -2.41, 24.45], [-3.98, -1.6, 24.45], [-4.78, -3.21, 22.7], [-5.6, -0.83, 22.75], [-6.28, -2.28, 20.9], [-3.82, -1.64, 21.07]], "largest_force_eV_per_A": 0.027}, "run_times": ["structure search with the learned potential PET-MAD and D3 (114 atoms): 133 s on 16 vCPUs (AMD EPYC).", "r²SCAN+rVV10 relaxation of a slab in our DFT code, 5 runs (50 to 114 atoms): 37 to 923 s each on 16 vCPUs (AMD EPYC).", "r²SCAN+rVV10 single point of a slab in our DFT code, 2 runs (114 atoms): 566 to 651 s each on 60 vCPUs (Intel Xeon).", "r²SCAN+rVV10 single point of a slab in our DFT code, 3 runs (50 to 64 atoms): 41 to 395 s each on 16 vCPUs (AMD EPYC, Intel Xeon)."]}